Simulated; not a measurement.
{"formula": "Sr2CaP2", "space_group": "Ibam", "property": "point defect", "of": {"defect": "Cr on Ca's site"}, "method": {"name": "r²SCAN+rVV10 supercell at one k-point, searched from several starting structures in PBEsol, corrected for its size, and set against HSE06's band edges", "program": "VASP 6.6.1, with our DFT code for the band edges and the permittivity, and pydefect 0.10.1 for the correction", "known_error": "Twenty-nine levels of Ti to Cu, nearly all in tetrahedral semiconductors, were 0.2 eV from measured ones on average, but both in gaps of over 3.5 eV were 0.8 too high; formation energies were 0.5 eV off for Schottky and Frenkel pairs, nearly all in halides, and a like calculation of neutral oxygen vacancies was 0.8 eV off."}, "notes": ["Charges from +4 to −2 were calculated, in a supercell of 50 atoms whose images lie 11.9 Å apart. There, at one mean-value k-point, away from Γ, VASP relaxed 39 defect structures with PBEsol, and then, with r²SCAN+rVV10, the best at each charge that the defect held. A relaxation stops, often at its first step in the second functional, once it is predicted to gain under 4 meV more in the first or 8 meV in the second, and that gain is counted. One that runs out of steps may have up to 50 meV left. The size correction (after Kumagai and Oba) uses a static permittivity of 11 to 43 by axis.", "Where Cr has a partly filled d or f shell, its levels are less sure, since r²SCAN misplaces such a shell.", "The remaining notes are on the crystal's structure and ground state.", "The gap in r²SCAN+rVV10 is typically 20 to 30% too narrow, by our tests."], "caution": "Some of these results are doubtful; see the notes after them.", "structure": {"cell": {"a": 7.665, "b": 11.888, "c": 6.544}, "sites": [["Sr", "8j", 0.1401, 0.3535, 0], ["Ca", "4a", 0, 0, 0.25], ["P", "8j", 0.2471, 0.1105, 0]], "relaxed_in": "r²SCAN+rVV10", "starting_structure": "a calculated one from the Alexandria database"}, "values": {"host_band_gap_eV": 1.96, "stable_charges": [2, 1, 0, -1], "transition_levels": [{"charges": "+2/+1", "above_valence_band_eV": 0.31, "below_conduction_band_eV": 1.65}, {"charges": "+1/0", "above_valence_band_eV": 0.73, "below_conduction_band_eV": 1.23}, {"charges": "0/-1", "above_valence_band_eV": 1.15, "below_conduction_band_eV": 0.81}], "formation_energy_with_fermi_level_at_valence_band_top_eV": {"+4": 0.56, "+3": -0.04, "+2": -0.36, "+1": -0.04, "0": 0.68, "-1": 1.83}, "formation_energy_with_fermi_level_in_mid_gap_eV": 0.68, "growth_for_these_energies": {"favours_the_defect": "most", "chemical_potentials_from_elements_at_0_K_eV": {"Cr": 0.0, "Ca": -1.19}, "in_equilibrium_with": ["the phases into which the crystal would decompose, in its place", "elemental Cr", "solid Sr₃P₂ from the Materials Project", "solid SrCa₂P₂ from Alexandria", "solid Sr₅P₄ (structure by analogy)"]}, "unpaired_electrons": {"+2": 2, "+1": 3, "0": 4, "-1": 5}, "capture_of_a_carrier": {"charge_before": -1, "captures": "hole", "zero_phonon_line_eV": 1.15, "relaxation_energy_eV": 0.37, "mean_phonon_energy_meV": 25, "huang_rhys_factor": 14.8, "classical_barrier_to_nonradiative_capture_eV": 0.42, "emission_peak_if_radiative_eV": 0.78, "emission_width_at_300_K_eV": 0.34}}, "ground_state": {"method": "r²SCAN+rVV10", "program": "our DFT code", "energy_above_hull_meV_per_atom": 49, "magnetic_order": "none"}, "notes_on_the_results": {"notes": ["Aligned by the mean electrostatic potential, HSE06's valence-band top lies 0.29 eV below r²SCAN+rVV10's, and its conduction-band bottom 0.13 eV above r²SCAN+rVV10's, whose gap is 1.54 eV with the supercell's settings. Unless it is said below, a deep level stays put while those edges move, so its depth changes by that edge's shift.", "At a charge of +2, with two unpaired electrons and 86% of the atoms' spin on one Cr, it has 4 P at 2.35 Å and 2 Ca at 3.25 Å, where Ca had 4 P at 2.83 Å and 2 Ca at 3.27 Å. At a charge of +1, with three unpaired electrons and 89% of the atoms' spin on one Cr, it has 4 P at 2.45 Å and 2 Ca at 3.19 Å, where Ca had 4 P at 2.83 Å and 2 Ca at 3.27 Å. At a charge of 0, with four unpaired electrons and 92% of the atoms' spin on one Cr, it has 4 P at 2.56 to 2.59 Å and 2 Ca at 3.19 Å, where Ca had 4 P at 2.83 Å and 2 Ca at 3.27 Å. At a charge of −1, with five unpaired electrons and 93% of the atoms' spin on one Cr, it has 4 P at 2.71 Å and 2 Ca at 3.15 Å, where Ca had 4 P at 2.83 Å and 2 Ca at 3.27 Å.", "These energies put the crystal 49 meV per atom above its competing phases of other formulas, so it is taken as level with them, which narrows the chemical potentials' range or fixes them.", "At a charge of −1 the defect can capture a hole from the valence-band top, which frees 1.15 eV. The atoms then move, by 2.6 amu^½ Å in mass-weighted distance, and give 0.37 eV to phonons, so the emission peaks at 0.78 eV. Of that relaxation, 0.17 eV is the correction for the cell's size, mostly for the ions' polarisation beyond it. The motion and its forces are only those within the cell. By the forces that set off that motion, the phonons' mean energy is 25 meV, and so the Huang–Rhys factor is 15. That makes the band 0.22 eV wide at half its height in the cold, and 0.34 eV at 300 K. The two states' parabolas cross 0.42 eV up, which is the classical barrier to capture without light. Any error in HSE06's gap passes into these energies. Stiff modes rule the phonons' mean energy, so the Huang–Rhys factor is a lower bound. This isn't the light of a transition within Cr's own d or f shells, which wasn't calculated. In our tests in GaN, this method's emission peaks were 0.15 to 0.9 eV too low.", "With the Fermi level at the valence-band top, the formation energy is 7.11 eV at a charge of −2. By these runs that charge is never stable, and in a larger cell the defect may not keep it.", "With the Fermi level less than 0.18 eV above the valence-band top, or less than 0.13 eV below the conduction-band bottom, its energy is below zero, so it would form until it had pushed the Fermi level back.", "The size correction reaches 1.7 eV, so the energy at a charge of +4 is less sure. Only the nearest neighbours are listed, so longer bonds may be left out."]}, "run_times": {"this_property": ["Our DFT code, r²SCAN single point, 2 runs (10 atoms): 6 s (32 k-points) and 10 s (144 k-points) on 4 vCPUs (AMD EPYC).", "Our DFT code, r²SCAN single point with band energies, 3 runs (10 atoms): from 7 s (32 k-points, bands at 4 k-points) to 14 s (32 k-points, bands at 63 k-points) on 4 vCPUs, summing to 33 s.", "Our DFT code, HSE06 single point with band energies (10 atoms, 32 k-points, bands at 1 k-point): 48 s on 16 vCPUs (Intel Xeon).", "Our DFT code, r²SCAN DFPT Γ-point phonons, permittivity and Born charges with their ground state (10 atoms, 48 k-points, further k-points of its own for the field's response): 56 s on 16 vCPUs (AMD EPYC).", "Our DFT code, r²SCAN DFPT Γ-point phonons with their ground state (10 atoms, 240 k-points): 97 s on 16 vCPUs (Intel Xeon).", "pydefect, finite-size charge corrections, 42 runs: 2 to 3 s each on 4 vCPUs, summing to 99 s.", "Its runs, timed or not, include those on the perfect crystal, and any on an element, but not those behind its hull of competing phases."]}}